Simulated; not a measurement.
{"formula": "YI3", "space_group": "R-3", "property": "surface energy and band edges", "of": {"face": "(1 0 -1 7)", "termination": "I, with I at 0.85 Å and Y at 1.58 Å beneath it as cut"}, "method": {"name": "r²SCAN+rVV10 on a slab, with HSE06 for the band edges that are marked so", "program": "dft", "known_error": "In our tests on ten faces, ionisation energies were on average 0.4 eV off in HSE06 and 0.8 in r²SCAN, and up to 1.1 and 1.7 too low (MgO), and seven faces' affinities 0.3 and 0.4 eV off on average, and up to 0.9 and 1.2; the surface energy is untested."}, "notes": ["Layers, chains or molecules can stay where the learned potential left them, with forces under the limit, so the outer atoms' moves are unsure.", "The cut isn't flat, but goes round some atoms.", "The cut breaks 1.6 Y–I (3.03 Å) bonds per nm², for the two new faces together.", "The slab is bare and stoichiometric. A learned potential (PET-OMat) chose its cut and starting positions, from which r²SCAN+rVV10 relaxed it, with its middle held. A reconstruction may have been missed.", "The remaining notes are on the crystal's structure and ground state.", "The gap of a halide in r²SCAN+rVV10 is typically 25 to 35% too narrow, by our tests.", "With spin–orbit coupling a gap in r²SCAN+rVV10 is usually too narrow, so it needn't be nearer the real one than the gap without."], "structure": {"cell": {"a": 7.493, "c": 20.812}, "sites": [["Y", "6c", 0, 0, 0.1663], ["I", "18f", 0.0009, 0.3423, 0.4158]], "relaxed_in": "r²SCAN+rVV10", "starting_structure": "a measured one from the Crystallography Open Database", "slab": {"atoms": 48, "thickness_A": 16.2, "surface_cell": {"a": 7.49, "b": 17.07, "gamma": 102.7}}}, "values": {"surface_energy_J_per_m2": 0.2, "ionisation_energy_eV": 6.62, "electron_affinity_eV": 3.53, "ionisation_energy_hse06_eV": 6.95, "electron_affinity_hse06_eV": 3.28, "gap_at_face_eV": 3.09, "tensile_surface_stress_averaged_over_directions_N_per_m": 0.0, "outer_atoms_move_out_from_slab_middle_A": {"I": -0.06}}, "ground_state": {"method": "r²SCAN+rVV10", "program": "dft", "energy_above_hull_meV_per_atom": 0, "magnetic_order": "none"}, "notes_on_the_results": {"notes": ["The values leave out spin–orbit coupling, which takes the crystal's gap from 3.09 to 2.77 eV, and can move both band edges."]}, "run_times": {"this_property": ["The learned potential PET-OMat, first guess at the structure, which DFT may not use (8 atoms): 10 s on 4 vCPUs (AMD EPYC).", "The learned potential PET-OMat, screening and relaxations of candidate slabs, 3 runs (at most 128 atoms): from 38 s (1 face) to 3.7 min (14 faces) on 16 vCPUs, summing to 5.2 min.", "r²SCAN+rVV10 relaxation in a fixed cell, 6 runs (cell with vacuum): from 9 s (16 atoms, 9 k-points, 2 steps) to 69 s (48 atoms, 3 k-points, 8 steps) on 16 vCPUs, summing to 3.5 min.", "r²SCAN+rVV10 single point, 6 runs: from 8 s (8 atoms, 36 k-points) to 28 s (24 atoms, 9 k-points, cell with vacuum) on 4 vCPUs, summing to 94 s.", "r²SCAN+rVV10 single point, 6 runs (cell with vacuum): from 8 s (24 atoms, 4 k-points) to 34 s (48 atoms, 6 k-points) on 16 vCPUs (AMD EPYC), summing to 1.8 min.", "r²SCAN+rVV10 single point with band energies, 3 runs (cell with vacuum): from 16 s (24 atoms, 9 k-points, bands at 8 k-points) to 85 s (48 atoms, 6 k-points, bands at 17 k-points) on 16 vCPUs (AMD EPYC), summing to 2.3 min.", "r²SCAN+rVV10 single point with band energies, 2 runs (8 atoms, bands at 1 k-point): 7 s (16 k-points) and 7 s (25 k-points) on 4 vCPUs (AMD EPYC).", "HSE06 single point with band energies (8 atoms, 16 k-points, bands at 1 k-point): 14 s on 16 vCPUs (AMD EPYC).", "HSE06 single point, 3 runs (cell with vacuum): from 16 s (16 atoms, 4 k-points) to 63 s (32 atoms, 2 k-points) on 16 vCPUs, summing to 2.0 min.", "Together these used 4.1 vCPU-hours.", "These runs were for 3 cuts of its faces together."]}}